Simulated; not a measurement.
{"reaction": "[MoO₂F(OH)(H₂O)₂] + H⁺ + e⁻ ⇌ [MoOF(OH)₂(H₂O)₂]", "what": "Reduction of Mo(VI) with 1 × fluoride, at a net charge of 0, to Mo(V), with a proton for each electron", "ligand": {"name": "fluoride", "as_a_neutral_molecule": "HF", "SMILES_without_its_movable_protons,_and_with_its_donors_numbered": "[F-:1]"}, "about": "An equilibrium in water at 25 °C and infinite dilution, of the sort that decides what wet etches, cleans and polishes dissolve and keep in solution. A complex here has one central atom, and is given in its lowest form found, with whatever number of bound waters that has. Ions and ligands are crossed to fill series, so many of these species would really precipitate, polymerise or react further, or form too slowly to be seen, and none of that is considered.", "series": ["Reduction of M(VI) with 1 × fluoride, at a net charge of 0, to M(V), with a proton for each electron", "Reduction of Mo(VI) with 1 × L, at a net charge of 0, to Mo(V), with a proton for each electron", "Reduction of Mo(VI) with n × fluoride, at a net charge of 0, to Mo(V), with a proton for each electron", "Reduction of Mo(VI) with 1 × fluoride, at a net charge of q, to Mo(V), with a proton for each electron"], "method": {"solvent": "There are two models of the water, both inside a continuum. The fuller one gives each solute 12 explicit outer waters, beyond any that are bound to its centre. The other has no outer waters. The continuum has no hydrogen bonds, and hydrates small or highly charged ions too weakly, so without outer waters a reaction that neutralises charge is often too favourable by many powers of ten.", "structures": "The learned potential OrbMol-v2, with a cheap continuum and corrections from DFT, searched the number of bound waters, the donors, the protons' places, the shape and the conformation. The lowest forms were then relaxed in B3LYP-D4 by PySCF, in C-PCM water with SMD's radii, with def2-SVP on H to F, def2-TZVP on heavier atoms (less the main groups' f functions), and diffuse functions on N, chalcogens and halogens. They were ranked by their free energy in ωB97M-V, the main method, less 8 kJ/mol for each bound water, which is our estimate of its gain from outer waters. The lowest was given outer waters, as were any close second and any likely form with one or two more bound waters, which may last only among outer ones. The lowest of those was then taken, by that method and the potential's vibrations, or by DFT's own where those were in doubt. It's used in every method. The model with no outer waters uses the form from which that cluster was begun, which needn't be its own lowest. Except under its clusters, a species is described below as it is with no outer waters.", "outer_waters": "The learned potential searched about 250 arrangements of the outer waters on that form, and B3LYP-D4 relaxed the whole of the likeliest cluster in which the solute keeps its protons and ligands. Its vibrations are from one-sided differences of DFT's forces, less the potential's estimate of their anharmonic error. A solute X has the chemical potential of X(H₂O)₁₂, less that of (H₂O)₁₂ at a twelfth of the liquid's concentration. One minimum so stands for the liquid's many arrangements. Bound waters may come off as it relaxes, which leaves more than 12 outer ones, and those further ones are subtracted at water's own chemical potential. The solute's conformation isn't searched again among the waters, so it may keep an inner hydrogen bond that they would really open. A free ligand, or an ion with only water's ligands, usually has the mean of two or three independent searches. Any CCSD(T) value with outer waters is ωB97M-V's, plus what CCSD(T) changes in the reaction without them, in which each proton is for this counted as H₃O⁺ less H₂O. There is none if a species has another form among the waters.", "free_energies": "All methods share the terms for nuclear motion: a rigid rotor with B3LYP-D4's unscaled harmonic vibrations, from differences of its forces, with Grimme's free-rotor entropy for modes under about 100 cm⁻¹. Small imaginary wavenumbers, which waters' nearly free turns often give, count as real. The terms include the spin's multiplicity and the symmetry number, which for a complex and its clusters is that of its donors on the nearest ideal polyhedron, halved if it's chiral and its ligand isn't. A linear complex has the whole molecule's, if that is larger. Other forms, conformers and orbital degeneracy aren't counted. Solutes are at 1 mol/L, and water is the pure liquid.", "stand_ins": "So it searched again, with a closed-shell element standing in for the centre, for the outer waters of [MoO₂F(OH)(H₂O)₂], and for the outer waters of [MoOF(OH)₂(H₂O)₂]. DFT relaxed both results with the real element, and the second was taken if it was clearly lower or a new form.", "energies": "Final energies are single points by PySCF, in the def2-TZVPD basis with density fitting, in SMD's continuum of water at 25 °C, with SMD18's radii for Br and I and at least 2 Å for each metal. Elements past Kr have def2's scalar-relativistic core potentials, and there is no other relativity, no spin–orbit coupling and no counterpoise correction. The second continuum is C-PCM, with 1.2 times the van der Waals radii (1.32 Å for H, and at least 2.4 Å for metals) and no surface tensions. The values in a vacuum are on the same structures. There most ions with two or more negative charges don't bind their last electrons, which only the basis holds in. ωB97M-V was repeated in def2-QZVPPD, as a check of the basis. Psi4 repeated ωB97M-V as a second code, with PCMSolver's IEF-PCM on the same spheres, in the median of five tilings. It began from PySCF's orbitals in a small basis, and took from PySCF SMD's surface tensions and any core potentials' integrals. Open shells are unrestricted. Several fillings of the centre's open shell were tried where its levels lie close.", "water": "With outer waters, a water molecule's chemical potential is the step from (H₂O)₁₂ to (H₂O)₁₃, by the means of about 16 searches of each. Without them, it's that of one molecule in the continuum, at 55.34 mol/L.", "electrons": "The electron is at the standard hydrogen electrode, with H₂ gas at 1 bar calculated in the same method.", "properties": "Charges, spins and Wiberg's bond orders are of ωB97M-V's orbitals in SMD, in intrinsic atomic orbitals that are built on the free atoms' Hartree–Fock orbitals. The frontier levels are that calculation's too, where the lowest empty one is often a diffuse state, and the dipole is about the centre of mass.", "tests": "Of 464 species that were searched again with twice the starts, 13 came out over 14 kJ/mol lower with outer waters, which is 2.5 powers of ten in a constant, and 13 as much higher. The largest fall was 25 kJ/mol. Of 925 searches of outer waters on ions that had several, 1 ended over 25 kJ/mol above their middle one, or the lower of two. Such a stray is left out, but wouldn't be noticed in a complex with a ligand, which nearly always has only one. In 189 reactions with no outer waters, ωB97M-V/def2-QZVPPD was 2.9 kJ/mol from the main method on average (4.2% of their free energies' mean size). In 189 reactions with no outer waters, ωB97M-V by Psi4 was 0.9 kJ/mol from the main method on average (1.3% of their free energies' mean size).", "runs": "The runs below include those on rival forms, whose warnings needn't apply to the forms that are used."}, "results": [{"model": "with 12 outer waters", "equation": "[MoO₂F(OH)(H₂O)₂] + H⁺ + e⁻ ⇌ [MoOF(OH)₂(H₂O)₂]", "known_error": "Against 76 potentials that were measured, or follow from measured constants, ωB97M-V's values with 12 outer waters were 0.20 V off on average (34% of their mean size), with a mean error of +0.12. The other methods' average misses were: PBE0-D3(BJ) 0.19, r²SCAN-D4 0.31, CCSD(T) 0.08 (on 12). Between like-charged cases that differ only in the ion or the ligand, the 104 changes were off by 35% of their measured mean size, and 96% of the 83 of 0.2 V or more had the right sign. Within one oxidation state, the 46 changes were off by 14% of their measured mean size, and 100% of the 35 of 0.2 V or more had the right sign. The check of ωB97M-V, whose marks were 0.3 V, 50% and 85%, was passed. For the 4 with this case's charges, the mean error was +0.08. Too few have this ion or this ligand to give an error for those.", "scatter": "Independent searches of one solute's outer waters scatter by about 6 kJ/mol, which here is a standard deviation of about 0.08 in the value.", "standard potential against the hydrogen electrode, in V": {"ωB97M-V": 0.39, "PBE0-D3(BJ)": 0.26, "r²SCAN-D4": -0.11}, "agreement": "The 3 methods differ in sign, and span 0.50, or 128% of ωB97M-V's value. They share the structures and the model of the water, whose errors aren't in that spread."}, {"model": "with no outer waters", "equation": "[MoO₂F(OH)(H₂O)₂] + H⁺ + e⁻ ⇌ [MoOF(OH)₂(H₂O)₂]", "known_error": "Against 76 potentials that were measured, or follow from measured constants, ωB97M-V's values with no outer waters were 0.47 V off on average (83% of their mean size), with a mean error of +0.43. The other methods' average misses were: PBE0-D3(BJ) 0.36, r²SCAN-D4 0.27, LC-ωPBE-D3(BJ) 0.44, CCSD(T) 0.29 (on 12). Between like-charged cases that differ only in the ion or the ligand, the 104 changes were off by 29% of their measured mean size, and 99% of the 83 of 0.2 V or more had the right sign. Within one oxidation state, the 46 changes were off by 18% of their measured mean size, and 100% of the 35 of 0.2 V or more had the right sign. The check of ωB97M-V, whose marks were 0.3 V, 50% and 85%, was missed. For the 4 with this case's charges, the mean error was +0.25. Too few have this ion or this ligand to give an error for those.", "standard potential against the hydrogen electrode, in V": {"ωB97M-V": 0.22, "PBE0-D3(BJ)": 0.09, "r²SCAN-D4": -0.27, "LC-ωPBE-D3(BJ)": 0.3}, "agreement": "The 4 methods differ in sign, and span 0.57, or 259% of ωB97M-V's value. They share the structures and the model of the water, whose errors aren't in that spread.", "in_another_continuum": {"ωB97M-V in C-PCM": 0.19}, "repeats": {"ωB97M-V": 0.22, "ωB97M-V/def2-QZVPPD": 0.201, "ωB97M-V by Psi4": 0.219}}], "change_per_unit_of_pH_V": -0.059, "free_energy's_parts_kJ_per_mol, with H₂ as the reductant": {"ωB97M-V energy in a vacuum": -26.4, "ωB97M-V SMD solvation": -17.5, "B3LYP-D4 nuclear motion, with spin and symmetry": 22.7, "total with no outer waters": -21.3, "ωB97M-V change to the model with outer waters": -16.1, "total with 12 outer waters": -37.4}, "species": [{"species": "[MoO₂F(OH)(H₂O)₂]", "spin": "singlet", "coordination_number": 6, "shape": "distorted octahedral", "opposite_each_other": ["H₂O and O", "H₂O and O"], "bonds_to_the_centre": [{"donor": "F", "B3LYP-D4_lengths_Å": [1.928], "ωB97M-V_bond_orders": [0.55]}, {"donor": "O", "B3LYP-D4_lengths_Å": [1.698, 1.701], "ωB97M-V_bond_orders": [1.76, 1.73]}, {"donor": "OH", "B3LYP-D4_lengths_Å": [1.909], "ωB97M-V_bond_orders": [0.78]}, {"donor": "H₂O", "B3LYP-D4_lengths_Å": [2.352, 2.382], "ωB97M-V_bond_orders": [0.19, 0.17]}], "ωB97M-V_charges_e": {"Mo": 1.93, "F": -0.58, "O, on average": -0.6, "OH": -0.4, "H₂O, on average": 0.13}, "most_positive_proton": {"on": "O", "ωB97M-V_charge_e": 0.435, "B3LYP-D4_bond_length_Å": 0.972}, "ωB97M-V_levels_eV": {"highest filled": -11.153, "lowest empty": 0.109}, "ωB97M-V_dipole_D": 12.56, "ωB97M-V_SMD_solvation_energy_kJ_per_mol": -141.4, "B3LYP-D4_zero_point_energy_kJ_per_mol": 185.5, "symmetry_number": 1, "searched": {"relaxations by the learned potential": 264, "constitutions ranked by DFT": 12, "forms that DFT began to relax": 6}, "other_forms": [{"form": "[MoO₂F(OH)(H₂O)]", "spin": "singlet", "shape": "trigonal bipyramidal", "donors": {"F": 1, "O": 2, "OH": 1, "H₂O": 1}, "free_energy_above_it_with_no_outer_waters_kJ_per_mol": {"ωB97M-V": 7.9, "PBE0-D3(BJ)": 3.5, "r²SCAN-D4": 10.7, "LC-ωPBE-D3(BJ)": 5.1}}, {"form": "[MoO₂F(OH)]", "spin": "singlet", "shape": "tetrahedral", "donors": {"F": 1, "OH": 1, "O": 2}, "free_energy_above_it_with_no_outer_waters_kJ_per_mol": {"ωB97M-V": 7.9, "PBE0-D3(BJ)": 0.3, "r²SCAN-D4": 14.6, "LC-ωPBE-D3(BJ)": 1.9}}], "B3LYP-D4_harmonic_wavenumbers_cm⁻¹": "104 117 140 151 154 201 203 218 260 274 283 287 331 366 390 470 549 588 602 616 745 924 990 1569 1586 3745 3748 3757 3823 3826", "B3LYP-D4_atoms_Å": "Mo 0.000 0.000 0.000; F 1.709 0.405 0.796; O 0.570 -0.880 -1.340; O -1.769 -0.682 0.229; O -0.403 1.535 -0.605; O 0.416 -1.986 1.246; O -0.463 0.685 2.202; H -1.842 -1.624 0.458; H 0.381 -1.886 2.212; H 1.280 -2.390 1.058; H 0.282 0.688 2.825; H -1.188 0.218 2.649", "its_clusters_with_outer_waters": [{"hydrogen_bonds_given_to_the_outer_waters": 5, "hydrogen_bonds_taken_from_them": 4, "ωB97M-V_charge_on_them_e": 0.21, "B3LYP-D4_bonds_to_the_centre_Å": {"F": [1.939], "O": [1.704, 1.711], "OH": [1.893], "H₂O": [2.303, 2.347]}, "ωB97M-V_chemical_potential_less_that_with_no_outer_waters_kJ_per_mol": -0.4}], "the_first_cluster's_B3LYP-D4_atoms_Å": "Mo 0.000 0.000 0.000; F 1.495 1.147 0.458; O 0.905 -1.177 -0.852; O -1.545 -1.003 0.436; O -0.671 1.004 -1.202; O 0.819 -0.937 1.990; O -0.877 1.372 1.629; H -1.510 -1.919 0.851; H 0.147 -1.254 2.647; H 1.434 -1.711 1.850; H -0.258 1.984 2.123; H -1.461 0.955 2.309; O -1.574 -3.389 1.560; H -1.416 -3.055 2.471; H -2.522 -3.683 1.524; O 2.427 -3.055 1.610; H 1.814 -3.540 1.002; H 2.488 -3.605 2.406; O 2.394 0.800 3.483; H 2.388 0.447 4.385; H 1.853 0.166 2.955; O -4.188 -4.079 1.357; H -4.721 -3.306 1.673; H -4.470 -4.825 1.908; O -1.030 -1.847 3.763; H -0.783 -1.977 4.691; H -1.708 -1.128 3.748; O -2.713 0.240 3.326; H -3.370 0.126 2.605; H -3.136 0.801 3.992; O 0.801 2.947 2.982; H 1.427 2.238 3.280; H 0.407 3.301 3.794; O 0.536 -3.950 -0.152; H 0.615 -3.079 -0.588; H -0.245 -3.845 0.438; O -3.143 2.609 0.465; H -2.282 2.327 0.846; H -3.492 3.261 1.091; O -5.582 -1.846 2.139; H -5.069 -1.117 1.723; H -5.495 -1.699 3.093; O -4.008 0.000 0.804; H -3.880 0.968 0.664; H -3.117 -0.391 0.607; O -5.553 -1.033 -1.291; H -5.028 -0.653 -0.551; H -6.259 -1.533 -0.855"}, {"species": "[MoOF(OH)₂(H₂O)₂]", "spin": "doublet", "spins_tried": ["doublet"], "ωB97M-V_⟨S²⟩": 0.756, "coordination_number": 6, "shape": "distorted octahedral", "opposite_each_other": ["F and OH", "H₂O and O", "H₂O and OH"], "bonds_to_the_centre": [{"donor": "F", "B3LYP-D4_lengths_Å": [1.97], "ωB97M-V_bond_orders": [0.52]}, {"donor": "O", "B3LYP-D4_lengths_Å": [1.686], "ωB97M-V_bond_orders": [1.86]}, {"donor": "OH", "B3LYP-D4_lengths_Å": [1.93, 1.943], "ωB97M-V_bond_orders": [0.77, 0.73]}, {"donor": "H₂O", "B3LYP-D4_lengths_Å": [2.208, 2.416], "ωB97M-V_bond_orders": [0.27, 0.16]}], "ωB97M-V_charges_e": {"Mo": 1.83, "F": -0.63, "OH, on average": -0.46, "H₂O, on average": 0.14, "O": -0.58}, "ωB97M-V_spin_on_the_centre": 0.97, "most_positive_proton": {"on": "O", "ωB97M-V_charge_e": 0.444, "B3LYP-D4_bond_length_Å": 0.973}, "ωB97M-V_levels_eV": {"highest filled": -8.904, "lowest empty": 0.16}, "ωB97M-V_dipole_D": 11.26, "ωB97M-V_SMD_solvation_energy_kJ_per_mol": -158.9, "B3LYP-D4_zero_point_energy_kJ_per_mol": 211.9, "symmetry_number": 0.5, "searched": {"relaxations by the learned potential": 132, "constitutions ranked by DFT": 8, "forms that DFT began to relax": 7}, "other_forms": [{"form": "[MoOF(OH)₂(H₂O)]", "spin": "doublet", "shape": "trigonal bipyramidal", "donors": {"F": 1, "O": 1, "OH": 2, "H₂O": 1}, "free_energy_above_it_with_no_outer_waters_kJ_per_mol": {"ωB97M-V": 7.3, "PBE0-D3(BJ)": 3.2, "r²SCAN-D4": 10.3, "LC-ωPBE-D3(BJ)": 4.4}}], "B3LYP-D4_harmonic_wavenumbers_cm⁻¹": "58 99 109 135 154 181 183 214 240 248 277 284 295 344 358 381 465 507 543 577 616 670 744 975 1002 1567 1580 3721 3754 3756 3762 3794 3834", "B3LYP-D4_atoms_Å": "Mo 0.000 0.000 0.000; F 1.905 -0.480 -0.152; O -1.443 1.198 0.507; O 0.145 0.773 -1.762; O 1.240 1.939 0.733; O 0.201 -0.356 2.170; O -0.748 -1.488 -0.265; H -1.771 1.841 -0.142; H -0.617 1.278 -2.090; H 0.815 2.478 1.419; H 2.135 1.753 1.062; H 1.101 -0.419 2.534; H -0.285 0.253 2.753", "its_clusters_with_outer_waters": [{"hydrogen_bonds_given_to_the_outer_waters": 6, "hydrogen_bonds_taken_from_them": 4, "ωB97M-V_charge_on_them_e": 0.17, "B3LYP-D4_bonds_to_the_centre_Å": {"F": [1.987], "O": [1.685], "OH": [1.934, 1.981], "H₂O": [2.127, 2.416]}, "ωB97M-V_chemical_potential_less_that_with_no_outer_waters_kJ_per_mol": -16.6}], "the_first_cluster's_B3LYP-D4_atoms_Å": "Mo 0.000 0.000 0.000; F 1.277 -1.214 -0.918; O -0.626 1.718 0.763; O -0.637 0.517 -1.751; O 1.792 1.497 -0.619; O 1.248 -0.278 1.699; O -1.177 -1.082 0.530; H -0.604 2.469 0.128; H -1.428 1.118 -1.805; H 1.347 2.336 -0.879; H 2.391 1.773 0.114; H 2.257 -0.287 1.666; H 0.961 0.011 2.611; O -4.170 3.023 0.026; H -3.743 2.664 0.840; H -4.155 3.985 0.142; O 3.974 -1.111 -0.975; H 2.993 -1.133 -1.039; H 4.249 -0.431 -1.610; O 0.664 1.448 -3.917; H 0.268 1.032 -3.105; H 1.585 1.632 -3.676; O 0.170 3.722 -0.996; H -0.196 3.855 -1.904; H 0.442 4.595 -0.679; O -2.217 -0.094 3.967; H -2.524 0.632 3.370; H -2.723 0.020 4.786; O -2.787 2.113 -2.192; H -2.298 2.833 -2.640; H -3.233 2.514 -1.409; O -2.813 1.969 2.229; H -2.661 2.749 2.785; H -1.974 1.871 1.693; O 0.894 2.859 2.760; H 0.345 2.490 2.024; H 0.822 2.159 3.441; O 3.866 -0.199 1.625; H 3.886 0.783 1.604; H 4.032 -0.483 0.693; O 3.270 2.483 1.520; H 3.739 3.320 1.388; H 2.451 2.695 2.046; O 0.425 0.454 4.124; H -0.544 0.231 4.159; H 0.842 -0.022 4.858; O -0.857 3.680 -3.519; H -0.782 4.376 -4.189; H -0.276 2.934 -3.818"}], "run_times": ["a search by a learned potential (OrbMol-v2, with a cheap continuum), with single points by B3LYP-D4 in C-PCM water in PySCF, 2 runs (3 to 15 atoms): 18 to 92 s each on 8 vCPUs (AMD EPYC, Intel Xeon).", "relaxation of the likeliest forms by B3LYP-D4 in C-PCM water, in PySCF, 2 runs (12 to 13 atoms): 262 to 351 s each on 8 vCPUs (AMD EPYC, Intel Xeon).", "a search by a learned potential (OrbMol-v2, with a cheap continuum), with single points and forces by B3LYP-D4 in C-PCM water in PySCF, 2 runs (13 to 15 atoms): 126 to 148 s each on 8 vCPUs (AMD EPYC).", "relaxation of the likeliest forms by B3LYP-D4 in C-PCM water, in PySCF (3 atoms): 17 s on 4 vCPUs (AMD EPYC).", "vibrations by B3LYP-D4 in C-PCM water, in PySCF, 6 runs (2 to 12 atoms): 5 to 414 s each on 4 vCPUs (AMD EPYC, Intel Xeon).", "def2-TZVPD single points in PySCF, in four functionals in SMD water, and in ωB97M-V also in C-PCM and a vacuum, 8 runs (2 to 13 atoms): 5 to 270 s each on 4 vCPUs (AMD EPYC, Intel Xeon).", "a search for forms with more bound waters by a learned potential (OrbMol-v2, with a cheap continuum), with single points by B3LYP-D4 in C-PCM water in PySCF (15 atoms): 33 s on 8 vCPUs (Intel Xeon).", "a search of outer waters by a learned potential (OrbMol-v2, with a cheap continuum), 2 runs (48 to 49 atoms): 890 to 1,025 s each on 32 vCPUs (AMD EPYC).", "relaxation with outer waters by B3LYP-D4 in C-PCM water, in PySCF, 4 runs (48 to 49 atoms): 635 to 1,186 s each on 16 vCPUs (AMD EPYC).", "a search of outer waters by a learned potential (OrbMol-v2, with a cheap continuum), with a closed-shell stand-in for the centre, 2 runs (48 to 49 atoms): 1,229 to 1,336 s each on 32 vCPUs (AMD EPYC).", "vibrations with outer waters by B3LYP-D4 in C-PCM water, in PySCF, 5 runs (48 to 49 atoms): 1,050 to 1,792 s each on 32 vCPUs (AMD EPYC).", "def2-TZVPD single points in PySCF, in three functionals in SMD water, 2 runs (48 to 49 atoms): 991 to 1,266 s each on 16 vCPUs (AMD EPYC).", "vibrations by B3LYP-D4 in C-PCM water, in PySCF (13 atoms): 182 s on 16 vCPUs (AMD EPYC).", "relaxation by B3LYP-D4 in C-PCM water, in PySCF (2 atoms): 17 s on 4 vCPUs (AMD EPYC).", "ωB97M-V/def2-QZVPPD single point in SMD water, in PySCF, 4 runs (2 to 13 atoms): 5 to 208 s each on 4 vCPUs (AMD EPYC, Intel Xeon)."]}